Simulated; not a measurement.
{"formula": "KTeOF3", "space_group": "P4_2/n", "property": "lattice thermal conductivity", "of": {"temperature_K": 300}, "method": {"name": "the phonons' Boltzmann equation with three-phonon, four-phonon and isotope scattering, and wave-like tunnelling between branches, on forces from r²SCAN", "program": "The DFT code, phono3py 4.13 and FourPhonon 1.3, with our own scripts for the force constants", "known_error": "In our tests near 300 K, some in PBEsol, crystals that were too anharmonic for this method or had imaginary modes came out at 0.3 to 4 times the measured value."}, "notes": ["An element's sites are numbered in the order in which the structure lists them.", "Wavevectors q are in the reciprocal axes of the conventional cell.", "The values leave out spin–orbit coupling.", "The remaining notes are on the crystal's structure and ground state.", "The gap of a halide in r²SCAN is typically 25 to 35% too narrow, by our tests."], "caution": "Some of these results are doubtful; see the notes after them.", "values": {"conductivity_W_per_m_K": null}, "structure": {"origin_choice": 2, "cell": {"a": 10.078, "c": 7.896}, "sites": [["K", "2a", 0.25, 0.25, 0.25], ["K", "2b", 0.25, 0.25, 0.75], ["K", "4c", 0, 0, 0], ["Te", "8g", 0.0939, 0.6192, 0.0397], ["O", "8g", 0.004, 0.0304, 0.6506], ["F", "8g", 0.0105, 0.2356, 0.3918], ["F", "8g", 0.0692, 0.256, 0.9887], ["F", "8g", 0.1055, 0.6888, 0.2796]], "relaxed_in": "r²SCAN", "starting_structure": "a measured one from the Crystallography Open Database"}, "ground_state": {"method": "r²SCAN", "program": "dft", "energy_above_hull_meV_per_atom": 0, "magnetic_order": "none"}, "notes_on_the_results": {"notes": ["The conductivity isn't settled, since at 300 K the calculated widths of its phonons are on average 8.8% of their frequencies, and we trust this perturbation theory only up to 8%. The fitted force constants give no imaginary phonon.", "The solution itself came to 0.61 W/(m K), as a mean over directions. That and the figures below may be far off, and count as no values. In our tests, crystals that were too anharmonic mostly came out at 0.4 to 0.9 times their measured conductivities, but CuI at 4 times. The force constants were fitted to the forces in 36 randomly displaced supercells, with Born charges found by perturbation theory with r²SCAN.", "By direction, the solution came to 0.65 W/(m K) in the plane of a and b, and 0.52 along c.", "The heat capacity is 2.13 MJ/(m³ K). In displacements as large as classical thermal motion's, the cubic forces are 18% of the harmonic ones. The strongest bonds set that figure, which says little of a loosely held atom. Over all the modes, most of which carry little heat, the phonons' widths are on average 8.8% of their frequencies. Four-phonon collisions make 23% of the scattering of those that carry the heat.", "Half of the heat is carried by phonons below 28 cm⁻¹, and nine tenths below 247, in a spectrum that reaches 704 and whose widest gap runs from 561 to 671. Half is carried by free paths of over 6.4 nm, in modes that hold 0.48% of the heat capacity. Half is carried by phonons that are faster than 1.5 km/s, and half by those that live longer than 3.5 ps. These medians follow whichever modes still carry the heat, so more scattering can raise them.", "By frequency, in steps of 50 cm⁻¹ from zero, the shares of the heat are 75, 7, 5, 2, 1, 0, 0, 2, 2 and 2%, with 3% above 500. By branch, counted from the lowest at each wavevector, the first 6 carry 20, 31, 11, 5, 1 and 1%, and the other 138 together 30%.", "These are the 8 modes with the largest shares of the heat on this mesh of 125 wavevectors, each with its number of equivalent wavevectors, its frequency, speed and lifetime, and their joint share: branch 2 at q = (1/5, 0, 0), ×4, 12 cm⁻¹, 1.8 km/s, 30 ps, 10.6%; branch 2 at q = (1/5, 0, 1/5), ×8, 22 cm⁻¹, 2.1 km/s, 6.6 ps, 6.4%; branch 1 at q = (1/5, 0, 1/5), ×8, 17 cm⁻¹, 1.6 km/s, 9.0 ps, 4.9%; branch 3 at q = (0, 0, 1/5), ×2, 30 cm⁻¹, 3.3 km/s, 5.5 ps, 4.4%; branch 2 at q = (1/5, 1/5, 1/5), ×8, 26 cm⁻¹, 1.8 km/s, 6.2 ps, 4.0%; branch 3 at q = (1/5, 0, 0), ×4, 23 cm⁻¹, 3.2 km/s, 2.9 ps, 3.3%; branch 1 at q = (1/5, 0, 0), ×4, 10 cm⁻¹, 1.5 km/s, 12 ps, 2.9%; branch 4 at q = (1/5, 1/5, 0), ×4, 30 cm⁻¹, 2.5 km/s, 4.5 ps, 2.7%. The modes nearest Γ also stand for the longer waves that the mesh misses, so their shares, and those of the lowest frequencies, depend on the mesh. The four-phonon rates are sampled at random, so the lifetime and share of a mode that is scattered mostly that way can be far off.", "It would be 16% higher without four-phonon scattering, the same with one isotope of each element, and the same by relaxation times. Tunnelling between modes gives 59% of it, or 0.36 W/(m K), which is left out of the shares of the heat above. Our own correction for the longest sound waves, which phono3py's mesh samples poorly, gives 7% of the conductivity. In grains of 100 nm, whose walls scatter every phonon, it is 0.58 W/(m K), or 95% as much. That includes 0.36 W/(m K) of tunnelling, which was calculated again with the walls' scattering added to the modes' widths. Of the heat in those grains, tunnelling aside, half is carried below 30 cm⁻¹ and nine tenths below 368, and the lowest three branches carry 59%. With tunnelling, the conductivity within such a grain is 0.62 W/(m K) along a, 0.62 along b and 0.50 along c. Tunnelling isn't calculated again for the mean values without four-phonon scattering and with one isotope of each element, but is held at 0.36 W/(m K).", "By the fitted force constants, the lowest optical mode at Γ is 34 cm⁻¹, with 42% of its kinetic energy on Te, 30% on K (23% on K2) and 23% on F; and the lowest mode of the waves that double the cell, at Z, is 23 cm⁻¹, moving the atoms mostly perpendicular to c, with 48% of its kinetic energy on Te, 24% on F and 23% on K (12% on K2). Under 40 cm⁻¹ the fit can be off by tens of cm⁻¹, and can hide a weak instability. A mode can be low because its atoms are heavy, so these shares needn't show which atom is held most loosely.", "At 300 K its phonons are strongly damped. Heat then also shifts their frequencies, which is left out, and can change the value by a third or more.", "A separate calculation of its harmonic spectrum, by frozen waves, found no imaginary mode at its own wavevectors."]}, "run_times": {"this_property": ["Drawing of randomly displaced supercells: 3 s on 4 vCPUs (AMD EPYC).", "r²SCAN single point, 40 runs: from 11 s (144 atoms, 1 k-point) to 82 s (240 atoms, 2 k-points) on 16 vCPUs, summing to 21 min.", "r²SCAN DFPT permittivity and Born charges with their ground state (48 atoms, 3×3×3 k-mesh, further k-points of its own for the field's response): 33 s on 16 vCPUs (AMD EPYC).", "phono3py and FourPhonon, phonon Boltzmann transport with three-phonon scattering and randomly sampled four-phonon processes, after a fit of force constants to given forces (48 atoms, 125 three-phonon q-points): 11 min on 16 vCPUs (AMD EPYC).", "Together these used 8.5 vCPU-hours."]}}